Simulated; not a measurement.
{"formula": "BaTi(BO3)2", "space_group": "R-3", "property": "point defect", "of": {"defect": "interstitial Ti"}, "method": {"name": "r²SCAN supercell at one k-point, searched from several starting structures in PBEsol, relaxed in VASP, given its energies by single points in our DFT code, corrected for its size, and set against HSE06's band edges", "program": "VASP 6.6.1 for the supercells' structures, with our DFT code for their energies, our DFT code for the band edges and the permittivity, our DFT code for the search for higher spins, and pydefect 0.10.1 for the correction", "known_error": "This sort of defect wasn't checked systematically, but donors' levels deeper than 0.1 eV were 0.4 eV from measured ones on average, and anion vacancies' 0.6 eV; formation energies were 0.5 eV off for Schottky and Frenkel pairs, nearly all in halides, and a like calculation of neutral oxygen vacancies was 0.8 eV off. All those tests but the oxygen vacancies' had VASP's energies for the supercells, and not our DFT code's. For those energies the cells weren't relaxed again in our DFT code, which would usually change the energies only slightly. A capture's relaxation and emission peak are more sensitive to that."}, "notes": ["Charges from +4 to +2 were calculated, in a supercell of 80 atoms whose images lie 10.1 Å apart. There, at one mean-value k-point, away from Γ, VASP relaxed ten defect structures with PBEsol, and then, with r²SCAN, the best at each charge that the defect held. A relaxation stops, often at its first step in the second functional, once it is predicted to gain under 4 meV more in the first or 8 meV in the second, and that gain is counted. One that runs out of steps may have up to 50 meV left. The size correction (after Kumagai and Oba) uses a static permittivity of 15.0 to 17.6 by axis.", "The remaining notes are on the crystal's structure and ground state.", "The gap in r²SCAN is typically 20 to 30% too narrow, by our tests."], "caution": "Some of these results are doubtful; see the notes after them.", "structure": {"cell": {"a": 5.039, "c": 16.418}, "sites": [["Ba", "3a", 0, 0, 0], ["Ti", "3b", 0, 0, 0.5], ["B", "6c", 0, 0, 0.2339], ["O", "18f", 0.0239, 0.4671, 0.9035]], "relaxed_in": "r²SCAN", "starting_structure": "a measured one from the Crystallography Open Database"}, "values": {"host_band_gap_eV": 4.24, "stable_charges": [4, 3, 2, 1], "further_charges_may_be_stable": true, "transition_levels": [{"charges": "+4/+3", "above_valence_band_eV": 2.6, "below_conduction_band_eV": 1.63}, {"charges": "+3/+2", "above_valence_band_eV": 3.3, "below_conduction_band_eV": 0.94}, {"charges": "+2/+1", "above_valence_band_eV": null, "below_conduction_band_eV": null}], "formation_energy_with_fermi_level_at_valence_band_top_eV": {"+4": -9.79, "+3": -7.19, "+2": -3.89, "+1": null}, "formation_energy_with_fermi_level_in_mid_gap_eV": -1.31, "growth_for_these_energies": {"favours_the_defect": "most", "chemical_potentials_from_elements_at_0_K_eV": {"Ti": -2.04}, "in_equilibrium_with": ["solid BaTiO₃ from the Materials Project", "solid TiB₂ from the Materials Project", "solid Ba₂Ti₆O₁₃ from the Materials Project"]}, "opposite_growth": {"chemical_potentials_from_elements_at_0_K_eV": {"Ti": -8.04}, "in_equilibrium_with": ["O₂ gas at 1000 K and 1 bar", "solid BaB₂O₄ from the Materials Project"], "adds_to_formation_energy_eV": 6.0}, "unpaired_electrons": {"+4": 0, "+3": 1, "+2": 2}, "capture_of_a_carrier": {"charge_before": 3, "captures": "hole", "zero_phonon_line_eV": 2.6, "relaxation_energy_eV": 1.01, "mean_phonon_energy_meV": 89, "huang_rhys_factor": 11.4, "classical_barrier_to_nonradiative_capture_eV": 0.62, "emission_peak_if_radiative_eV": 1.59, "emission_width_at_300_K_eV": 0.73}}, "ground_state": {"method": "r²SCAN", "program": "our DFT code", "energy_above_hull_meV_per_atom": 0, "magnetic_order": "none"}, "notes_on_the_results": {"notes": ["The perfect crystal gains by a distortion that a defect or a carrier set off in another calculation, so it is probably unstable at 0 K, and these numbers are for the undistorted form.", "Aligned by the mean electrostatic potential, HSE06's valence-band top lies 0.79 eV below r²SCAN's, and its conduction-band bottom 0.56 eV above r²SCAN's, whose gap is 2.89 eV with the supercell's settings. Unless it is said below, a deep level stays put while those edges move, so its depth changes by that edge's shift.", "The formation energies and levels are from single points in our DFT code with r²SCAN, at the same k-point, on the structures that VASP relaxed: the perfect cell's and the defect's at charges of +4, +3 and +2. The elements' energies are our DFT code's too, as the chemical potentials are. The structures, the spins, the orbitals that decide which states count, the band masses and the relaxation that follows a capture are VASP's. So are r²SCAN's own gap and band edges above, and the energy by which the perfect crystal traps a carrier, which therefore compares only roughly with the energies here.", "The level (+2/+1) isn't given: a further electron may well be held like the one before it, but this method can't show how deeply. It isn't known whether the defect can turn negative.", "At a charge of +4, it has 6 O at 1.73 to 2.09 Å, and one B atom has moved 1.3 Å away from it. At a charge of +3, with one unpaired electron and 83% of the atoms' spin on one Ti, it has 6 O at 1.80 to 2.17 Å, and one B atom has moved 1.4 Å away from it. At a charge of +2, with two unpaired electrons and 83% of the atoms' spin on two Ti, it has 6 O at 1.86 to 2.18 Å, and one B atom has moved 1.3 Å away from it.", "From its element at 0 K, whatever else that would form, it costs 2.04 eV less.", "Where a closed shell's last filled and first empty orbitals lay close in energy and were at least partly localised, our DFT code relaxed it in r²SCAN both without spin and as a triplet. For the charge of +2, where they lay 0.25 eV apart, the triplet was then relaxed in VASP too, and there it lies 0.33 eV lower than the closed shell, and so takes its place. No state with opposed spins and no net moment was sought.", "At a charge of +3 the defect can capture a hole from the valence-band top, which frees 2.60 eV. The atoms then move, by 1.9 amu^½ Å in mass-weighted distance, and give 1.01 eV to phonons, so the emission peaks at 1.59 eV. Of that relaxation, 0.46 eV is the correction for the cell's size, mostly for the ions' polarisation beyond it. The motion and its forces are only those within the cell. By the forces that set off that motion, the phonons' mean energy is 89 meV, and so the Huang–Rhys factor is 11. That makes the band 0.71 eV wide at half its height in the cold, and 0.73 eV at 300 K. The two states' parabolas cross 0.62 eV up, which is the classical barrier to capture without light. Any error in HSE06's gap passes into these energies. Stiff modes rule the phonons' mean energy, so the Huang–Rhys factor is a lower bound. This isn't the light of a transition within Ti's own d or f shells, which wasn't calculated. The hole is taken from its band's edge, though by this method it first traps itself in this crystal, by 0.59 eV, which would lower the zero-phonon line by as much. In our tests in GaN, this method's emission peaks were 0.15 to 0.9 eV too low.", "At a charge of +4 at least one starting structure didn't settle, or rearranged the whole cell, and is left out. Where Ti has a partly filled d or f shell, its levels are less sure, since r²SCAN misplaces such a shell.", "Whether a charge more negative than +1 is stable isn't known, since that turns on an energy that this method can't give.", "These numbers aren't settled, and are only for information. With the Fermi level at the valence-band top, the formation energy came out at 0.10 eV or less at a charge of +1 and 4.22 eV or less at 0. A bound isn't a run's energy, but that of the next charge with a weakly bound carrier added.", "O₂ is taken as no richer than at 1000 K and 1 bar, and all else is at 0 K. With the Fermi level less than 2.45 eV above the valence-band top its energy is below zero, so it would form until it had pushed the Fermi level back.", "The size correction reaches 1.9 eV, so the energy at a charge of +4 is less sure. Each charge's spin was chosen at a k-point that splits degenerate levels, and in PBEsol unless another came close there or a triplet was run as above, so a higher one may be the true one. Only its likeliest places were calculated, so a lower one may have been missed. Only the nearest neighbours are listed, so longer bonds may be left out. In such a compound of Ti, HSE06's gap may be too wide as well as too narrow, and the levels' depths err with it. The edges' error also passes into the formation energies of charged states, and of those with a shallow or localised carrier."]}, "run_times": {"this_property": ["Our DFT code, r²SCAN single point, 5 runs: from 4 s (10 atoms, 81 k-points) to 49 s (81 atoms, 1 k-point, spin-polarised, charged cell) on 4 vCPUs (Intel Xeon), summing to 2.6 min.", "Our DFT code, HSE06 single point with band energies (10 atoms, 81 k-points, bands at 1 k-point): 4.9 min on 16 vCPUs (AMD EPYC).", "Our DFT code, r²SCAN single point with band energies (10 atoms, 196 k-points, bands at 4 k-points): 7 s on 4 vCPUs (AMD EPYC).", "Our DFT code, r²SCAN DFPT Γ-point phonons, permittivity and Born charges with their ground state (10 atoms, 162 k-points, further k-points of its own for the field's response): 4 s on one H100 GPU.", "pydefect, finite-size charge corrections, 17 runs: 2 to 3 s each on 4 vCPUs, summing to 40 s.", "Our DFT code, r²SCAN relaxation of a supercell's atoms, to compare its spins, 2 runs (81 atoms, 1 k-point): 56 s (2 steps) and 4.4 min (spin-polarised, 5 steps) on 4 vCPUs (Intel Xeon).", "Its runs, timed or not, include those on the perfect crystal, and any on an element, but not those behind its hull of competing phases."]}}